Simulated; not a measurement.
{"series": "Ga on Si's site in β-Si3N4, at each charge, as a scatterer of heat", "what_changes": "the charge", "about": "These values are gathered from the members' own records, and the series may have further members that aren't given here. A pair of members is compared in the methods that have both. The methods disagree on it if two put it in opposite orders, each by more than any stated margin, and it's otherwise too close to tell if one is within that margin. Signs are counted likewise. A percentage is null where the mean size is within the margin. Agreement between methods doesn't show that they're right.", "quantities": [{"quantity": "the thermal resistivity that 1e20 defects per cm³ add at 300 K, in m K/kW", "methods_and_checks": ["Each value is from VASP's force constants in that method, our T-matrix for one defect, and phono3py's Boltzmann equation, with our own sum over the three lowest branches. HSE06 and PBEsol take part of their force constants from r²SCAN, so the three aren't independent. Scattering by free carriers is left out, and for dopants that give them the measured added resistivity is typically four times r²SCAN's. For other impurities r²SCAN's is typically off by a factor of 1.6, either way. Both missed our pass mark of 1.5. Defects nearly always lower the conductivity, so the tally of signs says little here."], "members": [{"member": "a charge of 0", "note": "Our conductivity of pure β-Si3N4 is 1.5 to 2 times the measured one.", "r²SCAN": 7.01, "HSE06": 7.07}, {"member": "a charge of −1", "note": "Our conductivity of pure β-Si3N4 is 1.5 to 2 times the measured one.", "r²SCAN": 5.49, "HSE06": 5.48, "PBEsol": 6.33}], "agreement": {"all methods": {"on_each_member's_sign": {"agree": 2, "disagree": 0}, "on_each_pair's_order": {"agree": 1, "disagree": 0}}, "HSE06 against r²SCAN": {"on_each_member's_sign": {"agree": 2, "disagree": 0}, "on_each_pair's_order": {"agree": 1, "disagree": 0}, "mean_difference": 0.025, "mean_absolute_difference_as_percent_of_the_mean_size": 0.6, "mean_absolute_difference_in_changes_between_members_as_percent_of_their_mean_size": 4.6}}}, {"quantity": "the fall in the conductivity, as a mean over directions, at 300 K with 1e20 defects per cm³, in per cent", "methods_and_checks": ["Each value is from VASP's force constants in that method, our T-matrix for one defect, and phono3py's Boltzmann equation, with our own sum over the three lowest branches. HSE06 and PBEsol take part of their force constants from r²SCAN, so the three aren't independent. Scattering by free carriers is left out, and for dopants that give them the measured added resistivity is typically four times r²SCAN's. For other impurities r²SCAN's is typically off by a factor of 1.6, either way. Both missed our pass mark of 1.5. Defects nearly always lower the conductivity, so the tally of signs says little here."], "members": [{"member": "a charge of 0", "note": "Our conductivity of pure β-Si3N4 is 1.5 to 2 times the measured one.", "r²SCAN": 59.3, "HSE06": 59.4}, {"member": "a charge of −1", "note": "Our conductivity of pure β-Si3N4 is 1.5 to 2 times the measured one.", "r²SCAN": 53.3, "HSE06": 53.2, "PBEsol": 51.1}], "agreement": {"margin": 1.0, "all methods": {"on_each_member's_sign": {"agree": 2, "disagree": 0}, "on_each_pair's_order": {"agree": 1, "disagree": 0}}, "HSE06 against r²SCAN": {"on_each_member's_sign": {"agree": 2, "disagree": 0}, "on_each_pair's_order": {"agree": 1, "disagree": 0}, "mean_difference": 0.0, "mean_absolute_difference_as_percent_of_the_mean_size": 0.2, "mean_absolute_difference_in_changes_between_members_as_percent_of_their_mean_size": 3.3}}}, {"quantity": "the guest's mean stiffness against being moved alone, as a change in per cent from that of the atom that it replaces", "methods_and_checks": ["Each value is from VASP's force constants in that method, our T-matrix for one defect, and phono3py's Boltzmann equation, with our own sum over the three lowest branches. HSE06 and PBEsol take part of their force constants from r²SCAN, so the three aren't independent. Scattering by free carriers is left out, and for dopants that give them the measured added resistivity is typically four times r²SCAN's. For other impurities r²SCAN's is typically off by a factor of 1.6, either way. Both missed our pass mark of 1.5."], "members": [{"member": "a charge of 0", "note": "Our conductivity of pure β-Si3N4 is 1.5 to 2 times the measured one.", "r²SCAN": -35.0, "HSE06": -35.0}, {"member": "a charge of −1", "note": "Our conductivity of pure β-Si3N4 is 1.5 to 2 times the measured one.", "r²SCAN": -32.0, "HSE06": -34.0, "PBEsol": -33.0}], "agreement": {"margin": 2.0, "all methods": {"on_each_member's_sign": {"agree": 2, "disagree": 0}, "on_each_pair's_order": {"agree": 0, "disagree": 0, "too_close_to_tell": 1}}, "HSE06 against r²SCAN": {"on_each_member's_sign": {"agree": 2, "disagree": 0}, "on_each_pair's_order": {"agree": 0, "disagree": 0, "too_close_to_tell": 1}, "mean_difference": -1.0, "mean_absolute_difference_as_percent_of_the_mean_size": 3.0, "mean_absolute_difference_in_changes_between_members_as_percent_of_their_mean_size": 66.7}}}]}